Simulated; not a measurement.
{"formula": "Cs2AuTaS4", "space_group": "Fddd", "property": "relaxed structure and formation energy", "method": {"name": "r²SCAN+rVV10", "program": "dft"}, "notes": ["A learned potential took the relaxation's first steps, and DFT finished it. No distortion of lower symmetry was looked for, except any that an order of spins or orbitals brings, so the crystal may be unstable against one.", "The values with spin–orbit coupling rest on a further run, with no atom moved. All the others leave it out.", "The hull is built from a list of measured and predicted phases of these elements, in the same method. Most of those were relaxed by a learned potential and then loosely by DFT, which in a few left the potential's cell as it was.", "In our tests the cohesive energies of 22 transition metals missed by 0.4 eV per atom on average, and a compound carries its elements' errors in proportion.", "The formation energy is relative to bcc Cs, fcc Au, bcc Ta and orthorhombic S₈.", "Our list of phases has no other structure of this formula, so none was compared.", "The gap in r²SCAN+rVV10 is typically 20 to 30% too narrow, by our tests."], "values": {"formation_energy_eV_per_atom": -1.199, "energy_above_hull_meV_per_atom": 19, "cohesive_energy_eV_per_atom": 4.45, "band_gap_eV": 2.55, "gap_is_direct": false, "least_direct_gap_eV": 2.7, "density_g_per_cm3": 5.12, "volume_Å3_per_atom": 31.3, "magnetic_order": "none", "formation_energy_with_spin_orbit_eV_per_atom": -1.196, "band_gap_with_spin_orbit_eV": 2.47, "least_direct_gap_with_spin_orbit_eV": 2.62, "dimensions_of_bonding": 3, "is_polar": false, "nearest_neighbours_Å": {"Ta–S": 2.3, "Au–S": 2.51, "Cs–S": 3.51}, "neighbours": {"Cs": "8 S at 3.51 to 3.79 Å", "Au": "4 S at 2.51 Å and 2 Ta at 2.92 Å [AuS₄ tetrahedron, angles 99 to 116°]", "Ta": "4 S at 2.30 Å and 2 Au at 2.92 Å [TaS₄ tetrahedron]", "S": "1 Ta at 2.30 Å, 1 Au at 2.51 Å (Ta–S–Au 74°) and 4 Cs at 3.51 to 3.79 Å"}, "lowest_mixture_of_other_formulas": [{"formula": "CsTaS3", "space_group": "Pnma", "share_of_atoms": 0.417, "formation_energy_eV_per_atom": -1.374, "structure_is_from": "Alexandria"}, {"formula": "Cs3TaS4", "space_group": "Pnma", "share_of_atoms": 0.333, "formation_energy_eV_per_atom": -1.55, "structure_is_from": "the Materials Project"}, {"formula": "CsAu3S2", "space_group": "P-3m1", "share_of_atoms": 0.25, "formation_energy_eV_per_atom": -0.515, "structure_is_from": "the Materials Project"}], "energy_above_that_mixture_meV_per_atom": 19}, "structure": {"origin_choice": 2, "cell": {"a": 5.834, "b": 14.07, "c": 24.403}, "sites": [["Cs", "16g", 0.125, 0.125, 0.4448], ["Au", "8a", 0.125, 0.125, 0.125], ["Ta", "8b", 0.125, 0.125, 0.625], ["S", "32h", 0.0942, 0.2785, 0.9299]], "relaxed_in": "r²SCAN+rVV10", "before_relaxation": {"source": "a calculated one, made by putting other elements into a structure from the Materials Project or the Crystallography Open Database and relaxing it with the learned potential PET-OMat", "space_group": "Fddd", "origin_choice": 2, "cell": {"a": 5.916, "b": 14.58, "c": 25.34}, "sites": [["Cs", "16g", 0.125, 0.125, 0.4472], ["Au", "8a", 0.125, 0.125, 0.125], ["Ta", "8b", 0.125, 0.125, 0.625], ["S", "32h", 0.0926, 0.2812, 0.9281]]}}, "notes_on_the_results": {"notes": ["Through its 4 S, Au shares edges with 2 Ta. Through its 4 S, Ta shares edges with 2 Au. That count leaves out Cs.", "No moments survive from a start with parallel spins.", "The band gap is indirect, from a point near k = (0.52, 0, 0.05) to a point near k = (0, 0.83, 0). The least direct gap lies at a point near k = (0.49, 0.01, 0.02). Here k is in the reciprocal axes of the conventional cell."], "on_the_method": {"known_error": "On compounds with a large volume per atom in our tests, it missed measured formation enthalpies by 0.06 eV per atom and volumes by 1.7% on average. Its competing phases and elements may have used any of our builds. Put on one zero, their energies agreed within 0.13 meV per atom in nine of ten, but about one magnetic run in fifty ended in another state."}}, "run_times": {"relaxation_and_ground_state": ["The learned potential PET-MAD, first guess at the structure, which DFT may not use (16 atoms): 13 s on 4 vCPUs (Intel Xeon).", "r²SCAN+rVV10 single point, 2 runs (16 atoms): 18 s (15 k-points) and 27 s (20 k-points, spin-polarised) on 4 vCPUs (Intel Xeon).", "r²SCAN+rVV10 single point (16 atoms, 80 k-points): 10 s on 16 vCPUs (Intel Xeon).", "r²SCAN+rVV10 relaxation (16 atoms, 20 k-points, 5 steps): 7 s on 16 vCPUs (AMD EPYC).", "r²SCAN+rVV10 single point with band energies, 4 runs (16 atoms, 20 k-points): from 7 s (bands at 15 k-points) to 27 s (bands at 62 k-points) on 16 vCPUs, summing to 58 s.", "r²SCAN+rVV10+SOC single point with band energies (16 atoms, 15 k-points, bands at 10 k-points): 24 s on 16 vCPUs (Intel Xeon).", "Together these used 30 vCPU-minutes."]}}